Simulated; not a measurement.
{"material": "amorphous SiO₂/largely crystalline HfO₂ with an oxide layer of 75% Ge and 25% Ce", "family": "dipole layers between amorphous silica and largely crystalline hafnia", "design": {"dopant": "Ge", "codopant": "Ce", "share": 25}, "added_cations_1e14_per_cm2": {"Ce": 1.81, "Ge": 5.44}, "method": "Learned potentials made this structure. NEP89 quenched the two films, and PET-MAD relaxed them, and then, with every mass set to 25 u, melted the middle of the stack at 5000 K, held it at 3200 K for 4.5 ps, cooled it to 1400 K in 9 ps and then to 100 K, and relaxed it. r²SCAN at 500 eV (PAW, Γ point, dipole correction) then relaxed it for up to 12 steps, towards 0.12 eV/Å. Atoms tagged 0 stayed where the potentials put them, and those tagged 2 moved as one body. The undoped stacks' and crystalline oxides' values were calculated beforehand in the DFT code, with the same PAW files. A threshold shift is the vacuum step of a blank, which is the same stack with a layer of HfO₂, less this stack's.", "check_against_measurements": "This method missed its check: for six elements, differences between mean shifts were 0.32 V off, where 0.25 was allowed and predicting no change gives 0.44. That supports a large change's direction, and not its size. The other quantities are unchecked. No measured shift was compared for Ce. No measured shift was compared for Ge.", "limits": "There is no silicon channel, gate metal or fixed charge, and the layer was put at the interface by hand. The potentials have no explicit long-range electrostatics. PET-MAD's energies favour large dipoles more than r²SCAN's do, so it probably exaggerates differences between layers. The slab's free faces can set its gap. The melt's height is fixed by an assumed volume for each oxide, which the added thickness mostly repeats.", "note": "This is one small glass. Its step scatters from glass to glass by 0.6 to 1.2 V, depending on the layer, so only the mean of many is a prediction. A state's shares are as the DFT code divides it among the atoms, and another division would give other shares.", "zero_of_the_shifts": "The blank only adds HfO₂ to HfO₂, which should shift nothing, yet its vacuum step lies 0.26 ± 0.05 V from that of the stack with no layer, for an unknown cause. So the zero of these shifts is unsure by about that much, and those from the blank were mostly more negative than the measured ones.", "threshold_shift_of_all_cells_V": {"mean": -0.281, "standard_error": 0.07, "cells": 121, "mean_from_the_stack_with_no_layer": -0.006}, "r2SCAN": {"vacuum_step_hafnia_less_silica_eV": -1.267, "slab_gap_eV": 1.16, "highest_filled_state_shares": {"Si": 0.0, "O": 0.95, "Hf": 0.04, "Ce": 0.0, "Ge": 0.0}, "lowest_empty_state_shares": {"Si": 0.0, "O": 0.03, "Hf": 0.0, "Ce": 0.97, "Ge": 0.0}, "threshold_shift_V": -0.754, "largest_force_left_eV_per_angstrom": 0.075, "dopants": {"Ce": {"effective_coordination_number": 3.75, "oxygen_bond_angstrom": 2.143, "share_of_its_oxygens_on_Si": 0.67, "share_of_its_oxygens_on_Hf": 0.22}, "Ge": {"effective_coordination_number": 4.0, "oxygen_bond_angstrom": 1.762, "share_of_its_oxygens_on_Si": 0.41, "share_of_its_oxygens_on_Hf": 0.45}}, "Si_O_Si_bridges": 37, "oxygens_on_one_Si": 23, "O_O_bonds": 0}, "structure_from_the_learned_potentials": {"cell_angstrom": [10.5, 10.5, 29.0], "elements": "Si O O Si O O Si O O O O O O O O O O O Si Si O Si O O O O Si Si O O Si O O Si Si O Si O Si Si O O O O Si Si O O O O O O O Si Si O O O Si Si Si O O Si O O O Si O O O Si O Hf Hf O Hf O O O Hf O O Hf O O O O O O Hf Hf Hf O O O O Hf O Hf Hf O O Hf Hf O O Hf O Hf Hf O Hf O Hf O Hf O O O O O Hf O O Hf O O O Hf O O O O O O O O O O O Hf O Hf O O Ce O O Ge O O O O O O Ge Ge Ge O O O O Ge O Ce Ge O", "tags": "110110010111001001101111011001000100010100000111100100100011011010001010111222122112212221121211222211121221122221121111221122121121211221221112111111111111111111111111", "positions_angstrom": [[4.215, 3.753, 18.713], [1.127, 6.727, 14.878], [6.627, 9.704, 5.312], [8.797, 5.664, 10.296], [4.067, 5.022, 11.734], [6.718, 4.893, 7.506], [4.509, 2.993, 8.219], [5.884, 2.926, 9.064], [7.6, 8.615, 7.604], [1.815, 4.351, 10.532], [3.228, 6.529, 9.805], [6.667, 0.124, 11.2], [5.556, 5.339, 5.168], [1.045, 4.351, 5.829], [4.41, 9.957, 9.811], [8.348, 3.036, 8.169], [1.243, 9.675, 5.443], [7.503, 4.675, 10.115], [8.468, 5.844, 16.096], [0.204, 8.68, 6.219], [1.884, 6.432, 12.193], [6.059, 9.347, 16.852], [0.348, 8.898, 12.792], [8.7, 5.272, 17.598], [4.457, 6.346, 7.288], [8.531, 3.06, 15.806], [2.287, 6.585, 13.771], [7.862, 9.688, 6.388], [9.864, 2.401, 6.132], [8.516, 6.86, 9.243], [4.021, 10.445, 8.328], [7.293, 3.114, 5.721], [2.915, 6.08, 5.195], [0.594, 3.68, 9.684], [3.371, 5.82, 8.351], [4.822, 3.277, 6.639], [7.117, 3.914, 8.749], [8.889, 9.378, 9.665], [1.555, 5.878, 6.085], [2.724, 5.573, 11.038], [3.652, 4.265, 8.768], [3.831, 10.454, 5.208], [1.917, 5.953, 7.666], [3.85, 1.557, 8.418], [6.113, 4.17, 6.167], [5.636, 9.451, 10.759], [6.43, 8.302, 9.953], [9.01, 6.221, 11.804], [2.872, 4.808, 18.309], [1.891, 1.73, 6.061], [5.171, 9.845, 7.347], [6.369, 0.598, 14.011], [8.015, 0.734, 6.877], [0.844, 2.901, 6.565], [1.141, 8.895, 11.394], [9.223, 9.119, 5.711], [2.683, 10.059, 7.493], [0.941, 3.118, 8.179], [10.454, 9.128, 9.38], [7.806, 8.28, 9.139], [2.395, 0.167, 6.006], [3.387, 7.753, 13.973], [0.7, 10.21, 10.416], [8.362, 2.306, 6.698], [0.119, 2.431, 10.583], [4.749, 7.971, 5.289], [0.517, 7.113, 5.827], [4.431, 6.442, 5.674], [0.584, 7.861, 10.242], [0.293, 8.938, 7.826], [10.024, 4.872, 9.622], [5.069, 9.499, 5.748], [2.688, 9.093, 11.623], [6.724, 1.922, 19.775], [1.493, 9.154, 19.533], [3.748, 9.116, 22.012], [4.865, 7.367, 22.301], [6.23, 0.364, 23.773], [5.152, 8.979, 18.176], [3.746, 5.621, 22.013], [4.863, 0.366, 22.298], [5.7, 2.981, 15.761], [5.372, 2.448, 18.324], [7.528, 9.11, 23.402], [3.748, 2.118, 22.011], [10.323, 7.098, 20.087], [8.998, 5.613, 22.013], [6.274, 2.11, 21.815], [8.673, 0.36, 23.824], [10.382, 3.456, 13.227], [9.106, 0.304, 18.416], [2.28, 9.114, 23.406], [1.459, 5.791, 19.72], [3.424, 3.868, 23.825], [2.446, 7.467, 19.912], [7.353, 3.854, 19.82], [8.672, 3.859, 23.822], [4.862, 3.869, 22.299], [8.677, 7.362, 23.83], [7.525, 2.11, 23.399], [6.977, 3.498, 17.06], [5.208, 0.352, 20.028], [5.474, 5.802, 13.902], [2.277, 2.116, 23.401], [6.377, 5.59, 19.705], [0.981, 3.867, 23.775], [8.999, 9.11, 22.012], [2.104, 5.556, 16.472], [7.625, 7.266, 19.24], [10.117, 7.362, 22.304], [10.113, 3.862, 22.299], [1.028, 9.105, 21.822], [7.528, 5.611, 23.402], [7.949, 1.927, 18.098], [6.422, 8.946, 19.712], [3.429, 7.369, 23.832], [3.842, 0.481, 18.308], [0.994, 3.79, 16.07], [5.263, 0.225, 16.52], [2.489, 0.355, 20.026], [6.276, 9.108, 21.818], [6.236, 7.362, 23.775], [4.798, 1.439, 14.846], [5.446, 4.83, 18.048], [6.231, 3.865, 23.773], [2.277, 5.617, 23.405], [10.356, 0.5, 20.091], [1.024, 2.11, 21.817], [3.031, 1.578, 16.373], [1.262, 2.035, 19.736], [6.275, 5.612, 21.817], [2.525, 9.611, 17.899], [1.025, 5.61, 21.819], [0.51, 3.886, 20.058], [0.325, 1.625, 14.961], [3.423, 0.368, 23.823], [8.997, 2.109, 22.009], [4.7, 4.114, 20.242], [0.986, 7.361, 23.78], [0.982, 0.366, 23.774], [9.297, 5.272, 14.819], [9.424, 7.237, 18.24], [5.294, 7.314, 20.263], [10.113, 0.361, 22.3], [2.866, 5.113, 14.265], [8.871, 0.909, 12.669], [9.433, 7.391, 13.532], [5.189, 8.831, 12.189], [7.984, 8.827, 13.226], [3.708, 9.189, 13.03], [8.927, 7.394, 16.147], [0.46, 1.543, 17.826], [10.238, 9.087, 18.261], [3.916, 6.359, 16.337], [7.785, 0.109, 19.934], [4.328, 2.862, 13.47], [9.939, 3.481, 14.912], [7.409, 10.454, 12.806], [1.344, 1.969, 16.332], [5.989, 8.197, 15.694], [7.541, 9.554, 17.544], [3.482, 0.15, 13.861], [3.074, 2.468, 18.875], [5.415, 6.538, 15.503], [6.856, 5.58, 16.01], [0.256, 1.523, 12.441], [4.351, 4.551, 13.384], [0.803, 6.324, 17.796]]}, "structure_after_r2SCAN": {"cell_angstrom": [10.5, 10.5, 29.0], "elements": "Si O O Si O O Si O O O O O O O O O O O Si Si O Si O O O O Si Si O O Si O O Si Si O Si O Si Si O O O O Si Si O O O O O O O Si Si O O O Si Si Si O O Si O O O Si O O O Si O Hf Hf O Hf O O O Hf O O Hf O O O O O O Hf Hf Hf O O O O Hf O Hf Hf O O Hf Hf O O Hf O Hf Hf O Hf O Hf O Hf O O O O O Hf O O Hf O O O Hf O O O O O O O O O O O Hf O Hf O O Ce O O Ge O O O O O O Ge Ge Ge O O O O Ge O Ce Ge O", "tags": "110110010111001001101111011001000100010100000111100100100011011010001010111222122112212221121211222211121221122221121111221122121121211221221112111111111111111111111111", "positions_angstrom": [[4.226, 3.4, 18.65], [1.127, 6.515, 14.874], [6.627, 9.704, 5.312], [8.794, 5.625, 10.309], [4.039, 4.828, 11.701], [6.718, 4.893, 7.506], [4.509, 2.993, 8.219], [5.885, 2.926, 9.056], [7.6, 8.615, 7.604], [1.803, 4.199, 10.529], [3.204, 6.457, 9.839], [6.656, 0.001, 11.192], [5.556, 5.339, 5.168], [1.045, 4.351, 5.829], [4.388, 9.918, 9.807], [8.348, 3.036, 8.169], [1.243, 9.675, 5.443], [7.492, 4.655, 10.125], [8.45, 5.522, 16.035], [0.204, 8.68, 6.219], [1.847, 6.248, 12.184], [6.018, 9.027, 16.786], [0.358, 8.7, 12.786], [8.691, 4.941, 17.528], [4.457, 6.346, 7.288], [8.5, 2.795, 15.704], [2.273, 6.356, 13.757], [7.862, 9.688, 6.388], [9.864, 2.401, 6.132], [8.52, 6.811, 9.238], [4.021, 10.445, 8.328], [7.293, 3.114, 5.721], [2.915, 6.08, 5.195], [0.556, 3.595, 9.687], [3.371, 5.82, 8.351], [4.822, 3.277, 6.639], [7.117, 3.914, 8.749], [8.88, 9.311, 9.683], [1.555, 5.878, 6.085], [2.712, 5.427, 11.018], [3.652, 4.265, 8.768], [3.831, 10.454, 5.208], [1.917, 5.953, 7.666], [3.85, 1.557, 8.418], [6.113, 4.17, 6.167], [5.607, 9.354, 10.735], [6.4, 8.223, 9.902], [9.0, 6.146, 11.824], [2.885, 4.453, 18.231], [1.891, 1.73, 6.061], [5.171, 9.845, 7.347], [6.342, 0.382, 13.981], [8.015, 0.734, 6.877], [0.844, 2.901, 6.565], [1.134, 8.687, 11.382], [9.223, 9.119, 5.711], [2.683, 10.059, 7.493], [0.941, 3.118, 8.179], [10.438, 9.036, 9.384], [7.795, 8.227, 9.125], [2.395, 0.167, 6.006], [3.418, 7.484, 13.929], [0.714, 10.06, 10.454], [8.362, 2.306, 6.698], [0.068, 2.297, 10.505], [4.749, 7.971, 5.289], [0.517, 7.113, 5.827], [4.431, 6.442, 5.674], [0.536, 7.725, 10.199], [0.293, 8.938, 7.826], [10.018, 4.814, 9.664], [5.069, 9.499, 5.748], [2.688, 8.835, 11.578], [6.723, 1.564, 19.705], [1.474, 8.802, 19.466], [3.777, 8.749, 21.948], [4.894, 7.0, 22.237], [6.259, -0.003, 23.709], [5.118, 8.639, 18.107], [3.775, 5.254, 21.949], [4.892, -0.001, 22.234], [5.647, 2.705, 15.716], [5.365, 2.099, 18.263], [7.558, 8.743, 23.338], [3.777, 1.751, 21.947], [10.336, 6.726, 20.032], [9.027, 5.246, 21.949], [6.303, 1.743, 21.751], [8.702, -0.007, 23.76], [10.442, 3.238, 13.182], [9.093, -0.054, 18.359], [2.309, 8.747, 23.342], [1.489, 5.431, 19.669], [3.453, 3.501, 23.761], [2.443, 7.119, 19.843], [7.361, 3.492, 19.711], [8.702, 3.492, 23.758], [4.892, 3.502, 22.235], [8.707, 6.995, 23.766], [7.554, 1.742, 23.335], [6.969, 3.152, 17.005], [5.217, -0.009, 19.959], [5.456, 5.478, 13.86], [2.306, 1.75, 23.337], [6.392, 5.242, 19.643], [1.01, 3.5, 23.711], [9.028, 8.743, 21.948], [2.106, 5.243, 16.427], [7.632, 6.922, 19.188], [10.146, 6.995, 22.24], [10.142, 3.494, 22.235], [1.057, 8.738, 21.758], [7.557, 5.244, 23.338], [7.932, 1.554, 18.004], [6.409, 8.6, 19.643], [3.458, 7.002, 23.768], [3.818, 0.116, 18.252], [0.979, 3.489, 16.02], [5.214, -0.104, 16.449], [2.498, -0.013, 19.962], [6.305, 8.741, 21.754], [6.265, 6.995, 23.711], [4.746, 1.172, 14.814], [5.453, 4.488, 17.992], [6.26, 3.498, 23.709], [2.306, 5.25, 23.341], [10.373, 0.134, 20.02], [1.053, 1.743, 21.753], [2.999, 1.285, 16.315], [1.268, 1.681, 19.68], [6.304, 5.245, 21.753], [2.482, 9.27, 17.819], [1.055, 5.244, 21.755], [0.525, 3.527, 19.999], [0.272, 1.352, 14.901], [3.452, 0.001, 23.759], [9.026, 1.742, 21.945], [4.711, 3.756, 20.18], [1.015, 6.994, 23.716], [1.011, -0.001, 23.71], [9.315, 4.997, 14.763], [9.434, 6.871, 18.213], [5.308, 6.957, 20.191], [10.142, -0.006, 22.236], [2.814, 4.858, 14.214], [8.877, 0.738, 12.654], [9.438, 7.229, 13.614], [5.185, 8.669, 12.143], [8.007, 8.679, 13.227], [3.696, 8.935, 12.994], [8.891, 7.082, 16.093], [0.447, 1.208, 17.76], [10.206, 8.724, 18.195], [3.914, 6.046, 16.296], [7.798, -0.242, 19.883], [4.213, 2.586, 13.423], [9.944, 3.206, 14.857], [7.415, 10.294, 12.783], [1.309, 1.658, 16.269], [5.966, 7.885, 15.619], [7.494, 9.233, 17.486], [3.425, -0.115, 13.83], [3.071, 2.125, 18.831], [5.402, 6.224, 15.452], [6.844, 5.272, 15.954], [0.276, 1.336, 12.339], [4.295, 4.276, 13.329], [0.8, 5.969, 17.748]]}, "run_times": ["melt and quench of 2 cells with the learned potential PET-MAD, 64 runs (168 atoms): 2,099 to 6,248 s each on 4 vCPUs (AMD EPYC, Intel Xeon).", "r²SCAN relaxation, 127 runs (168 atoms): 336 to 10,335 s each on 16 vCPUs (AMD EPYC, Intel Xeon).", "HSE06 single point, 4 runs (168 atoms): 605 to 1,280 s each on 16 vCPUs (AMD EPYC, Intel Xeon)."]}